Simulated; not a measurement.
{"formula": "CaAg6Ga4", "space_group": "P-6m2", "property": "Bader charges", "method": {"name": "r²SCAN, with Bader's analysis of the density", "program": "our DFT code", "known_error": "In our tests on over 100 crystals, our DFT code's and VASP's mean charges of an element differed by 0.01 e in the median, and by about 0.3 e at most, in perchlorates, where our DFT code's match a calculation with all the electrons."}, "notes": ["Sites are numbered by element in the order of the structure's list, and are given only where an element's atoms differ by 0.05 e or more.", "A Bader charge is not an oxidation state: in a salt it's usually smaller, and in an alloy it also counts how the atoms share the space.", "Our own script averages the atoms' charges, and gives any maximum of the density on a bond between two like atoms of a non-metal or metalloid to those atoms.", "Electrons between the atoms, as in an electride, count as an atom's unless the density has a maximum there."], "values": {"mean_charges_e": {"Ca": 1.44, "Ag": -0.31, "Ga": 0.11}, "charges_of_unlike_sites_e": {"Ag1": -0.26, "Ag2": -0.36, "Ga1": 0.26, "Ga2": 0.05}, "mean_basin_volumes_Å3": {"Ca": 15.4, "Ag": 20.3, "Ga": 17.1}}, "structure": {"cell": {"a": 7.422, "c": 4.309}, "sites": [["Ca", "1a", 0, 0, 0], ["Ag", "3j", 0.5366, 0.4634, 0], ["Ag", "3k", 0.203, 0.797, 0.5], ["Ga", "1c", "1/3", "2/3", 0], ["Ga", "3k", 0.7998, 0.2002, 0.5]], "relaxed_in": "r²SCAN", "starting_structure": "a calculated one from the Alexandria database"}, "ground_state": {"method": "r²SCAN", "program": "our DFT code", "energy_above_hull_meV_per_atom": 67, "magnetic_order": "none"}, "run_times": {"this_property": ["Our DFT code, r²SCAN single point with Bader charges (11 atoms, 588 k-points): 89 s on 4 vCPUs (Intel Xeon)."]}}